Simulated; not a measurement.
{"formula": "MgNi6ZnN2", "space_group": "Fm-3m", "property": "electric field gradients and quadrupole couplings", "method": {"name": "r²SCAN", "program": "our DFT code", "known_error": "In our tests on 74 crystals, 83 quadrupole couplings of various elements lay typically 10% from the measured ones, and within 25% four times in five, though small ones can be far off."}, "notes": ["The gradients are for atoms at rest. Vzz is the tensor's principal value of largest size. A coupling is the size of eQVzz/h, for the isotope's tabulated quadrupole moment Q (Stone, IAEA, INDC(NDS)-0833, 2021).", "The gradient at Ni is less sure than the known error says. In our repeats of gradients over 0.3 × 10²¹ V/m² that passed our other checks, our DFT code's and VASP's sizes differed by over a quarter at 17 of 48 sites of Ni and 12 of 44 of Ir, against 4% of all others."], "values": {"sites": {"Mg": {"Vzz_1e21_V_per_m2": 0.0}, "Ni": {"Vzz_1e21_V_per_m2": 3.61, "asymmetry": 0.02, "Vzz_axis": "along ⟨100⟩ (towards a neighbouring N)", "isotope": "61Ni", "quadrupole_coupling_size_MHz": 14.1, "highest_NQR_line_MHz": 7.07}, "Zn": {"Vzz_1e21_V_per_m2": 0.0}, "N": {"Vzz_1e21_V_per_m2": 0.0}}}, "structure": {"cell": {"a": 7.5}, "sites": [["Mg", "4a", 0, 0, 0], ["Ni", "24d", 0, 0.25, 0.25], ["Zn", "4b", 0.5, 0.5, 0.5], ["N", "8c", 0.25, 0.25, 0.25]], "relaxed_in": "r²SCAN", "starting_structure": "a calculated one, made by putting other elements into a structure from the Materials Project or the Crystallography Open Database and relaxing it with the learned potential PET-OMat"}, "ground_state": {"method": "r²SCAN", "program": "our DFT code", "energy_above_hull_meV_per_atom": 58, "magnetic_order": "none"}, "notes_on_the_results": {"notes": ["Among the atoms of Ni, Vzz lies along 3 different directions.", "By Löwdin's projections, Ni's d orbitals hold 8.88 electrons, and dxy + dx²−y² − (dxz + dyz)/2 − dz² is +0.50, with z along the axis of Vzz. These counts move charge from anions to cations, so they compare only between sites with like neighbours, and to about 0.03 electron. A positive imbalance makes Vzz more positive, but uneven p orbitals, which aren't counted, often outweigh it."]}, "run_times": {"this_property": ["Our DFT code, r²SCAN single point with electric field gradients, 2 runs (10 atoms): 17 s (12×12×12 k-mesh) and 31 s (16×16×16 k-mesh) on 4 vCPUs (AMD EPYC).", "Our DFT code, r²SCAN single point (10 atoms, 1,024 k-points): 15 s on 4 vCPUs (AMD EPYC).", "Together these used 4.2 vCPU-minutes."]}}